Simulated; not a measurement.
{"material": "amorphous Ga₆₁In₁₅Zn₁₃Si₁₁ oxide", "nominal_atomic_percent": {"Ga": 24.5, "In": 6.02, "O": 59.84, "Si": 4.42, "Zn": 5.22}, "how_its_cells_were_made": "The learned potential PET-MAD-S 1.6 cooled 6 melts of about 98 atoms (starting temperature 2900 to 3300 K) at 63 to 74 K/ps, with its pressure corrected to DFT's, to 45% of their starting temperature, and then to 300 K in a few ps. VASP, in r²SCAN+rVV10 without spin, then relaxed each glass's atoms and volume at 0 K. Springs kept the hot anions from pairing. So fast a quench leaves more disorder than a real glass has, and the composition may really crystallise or unmix.", "cell": "Number 5 of 6. One cell's values scatter about the glass's.", "atoms_in_the_cell": {"Ga": 24, "In": 6, "O": 60, "Si": 5, "Zn": 5}, "structure": {"method": "A learned potential's quench, last relaxed in r²SCAN+rVV10 by our DFT code.", "cubic_cell_side_angstrom": 10.739, "positions_angstrom": {"Ga": [[0.59, 0.42, 5.08], [9.33, 1.59, 6.99], [7.76, 5.84, 9.94], [10.27, 1.45, 0.17], [9.69, 6.68, 1.73], [0.6, 2.88, 2.93], [8.33, 9.28, 9.05], [6.29, 9.43, 6.68], [2.27, 7.82, 1.73], [3.6, 9.61, 3.83], [5.42, 8.22, 0.35], [9.37, 5.17, 4.39], [1.37, 1.88, 8.26], [0.32, 7.54, 10.22], [4.92, 6.76, 3.0], [1.32, 3.43, 5.83], [3.01, 8.95, 6.74], [8.73, 8.2, 6.13], [0.16, 10.02, 8.14], [7.23, 4.43, 7.15], [8.49, 1.51, 3.71], [7.2, 0.03, 1.06], [4.28, 3.69, 4.68], [6.57, 5.78, 4.79]], "In": [[2.59, 3.35, 0.61], [3.92, 3.59, 7.97], [0.68, 8.07, 4.95], [7.1, 1.19, 9.03], [5.2, 6.83, 8.22], [10.44, 4.49, 8.81]], "O": [[4.26, 2.44, 3.38], [2.21, 3.27, 9.32], [1.89, 7.21, 3.53], [10.71, 9.87, 3.85], [10.08, 8.85, 9.38], [0.93, 6.35, 8.97], [10.53, 10.45, 1.21], [1.69, 4.22, 2.22], [1.91, 8.57, 10.64], [6.34, 6.04, 6.61], [4.45, 4.19, 0.44], [8.86, 0.16, 8.11], [9.59, 6.9, 5.07], [9.29, 6.53, 10.65], [6.97, 9.98, 10.03], [5.06, 10.73, 3.94], [2.21, 9.56, 8.28], [4.1, 7.2, 1.42], [3.19, 0.15, 10.46], [8.36, 10.65, 2.71], [6.76, 1.89, 4.19], [1.16, 1.89, 1.3], [1.98, 7.38, 6.58], [6.02, 0.36, 7.3], [3.38, 5.73, 8.02], [5.07, 5.14, 3.89], [7.41, 9.18, 5.24], [4.32, 8.56, 9.63], [4.74, 8.48, 6.94], [7.71, 2.58, 7.37], [6.04, 1.29, 1.72], [9.43, 1.16, 5.22], [0.18, 4.24, 4.46], [5.51, 2.35, 9.62], [7.16, 4.31, 0.17], [0.96, 4.95, 7.01], [2.32, 9.78, 5.24], [7.58, 8.33, 7.66], [10.58, 2.84, 7.49], [10.11, 3.38, 10.53], [2.56, 2.4, 6.92], [6.8, 6.9, 3.35], [4.6, 8.14, 4.15], [10.35, 8.92, 6.59], [8.48, 5.2, 8.35], [0.72, 6.87, 1.18], [6.28, 9.18, 1.63], [6.39, 7.05, 9.98], [5.25, 3.4, 6.28], [0.51, 0.75, 9.45], [9.52, 2.5, 2.59], [2.74, 4.46, 5.16], [1.3, 1.96, 4.41], [7.89, 4.52, 5.25], [2.59, 9.56, 2.34], [9.1, 5.21, 2.55], [9.28, 8.3, 2.35], [5.72, 4.67, 8.79], [0.61, 0.57, 6.9], [8.36, 1.29, 0.12]], "Si": [[2.97, 9.48, 9.76], [1.86, 6.13, 7.61], [5.71, 3.83, 10.27], [9.79, 9.8, 2.49], [5.47, 1.39, 3.21]], "Zn": [[8.76, 3.69, 1.2], [1.85, 0.1, 1.14], [6.29, 1.78, 6.09], [1.87, 5.36, 3.71], [6.57, 8.88, 3.53]]}}, "density": {"method": "The volume that VASP's r²SCAN+rVV10 gave after the learned potential's quench.", "known_error": "It was 4% from the measured density (root mean square) in 45 oxide glasses and dense films.", "g_per_cm3": 5.08}, "thermal_conductivity": {"method": "Calculated by the harmonic theory of Allen and Feldman, in r²SCAN+rVV10 without spin, by our plane-wave PAW DFT code. That relaxed the cell's atoms again at its volume, to 0.003 eV/Å, and found its force constants by perturbation theory, at 500 eV and Γ. They were interpolated to 4×4×4 wavevectors, with the long-ranged forces of the Born charges. A mode's diffusivity sums its couplings to the others by the heat flux, and we gave that sum's delta function a Gaussian's standard deviation of 1.1 meV, which is four spacings of the lower half of the modes. The modes have Bose–Einstein statistics, and the structure is frozen at every temperature. Anharmonicity, the long free paths of sound waves, any electrons' heat and a film's interfaces are left out.", "known_error": "It usually reads low, and it failed its check on films. For about 55 bulk oxide glasses at room temperature, it gave a median 0.8 of the measured value, and 0.65 to 1.1 for eight in ten. About a quarter of those were measured as diffusivities, which we multiplied by our own heat capacities. For 19 oxide and nitride films the median was 0.8 too, but that range was 0.5 to 1.6, and it predicted the changes between one laboratory's films no better than assuming none. In–Zn and In–Ga–Zn oxides read 0.45 to 0.75, and no oxide of Hf or Zr could be checked. Other temperatures are nearly unchecked, and the cold values can be much lower still, as Si₃N₄'s was at 100 K.", "at_300_k_w_per_m_k": 0.725, "along_x_y_and_z_at_300_k_w_per_m_k": [0.678, 0.705, 0.793], "by_temperature_w_per_m_k": {"100 K": 0.421, "150 K": 0.548, "200 K": 0.63, "250 K": 0.686, "300 K": 0.725, "400 K": 0.774, "500 K": 0.8, "600 K": 0.817}}, "dielectric_response": {"method": "Perturbation theory in r²SCAN+rVV10 by our DFT code, on a shifted 2×2×2 mesh, with the ions' part from the harmonic modes at Γ. One soft mode can dominate that part in a cell.", "known_error": "These weren't themselves checked against measurements. In 356 oxide cells both constants were a median 2% above those of a method in VASP, whose static constant erred by about 25% against measured oxides. That one was 1.6 to 1.8 times too high for five of nine films with much La or Zr, and only 0.4 to 0.6 of the four highest measured constants, those of Nb₂O₅, SrTa₂O₆, LaLuO₃ and a bismuth borate.", "electronic_dielectric_constant": 3.48, "static_dielectric_constant": 11.1, "mean_born_charges_e": {"Ga": 2.91, "In": 3.23, "O": -1.93, "Si": 3.19, "Zn": 2.12}}, "run_times": ["r²SCAN+rVV10 relaxation, perturbation theory with a field and Allen–Feldman sums in our DFT code (100 atoms): 577 s on 16 vCPUs (AMD EPYC)."]}